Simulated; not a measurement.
{"formula": "NbRuB", "space_group": "P-62m", "property": "magnetic ground state among collinear orders", "method": {"name": "r²SCAN", "program": "dft", "known_error": "On metals with no moment on V to Ni or in an f shell in our tests, it told rightly whether a magnet has a net moment or is an antiferromagnet in 4 of 7, gave moments to 7 of 18 that have no magnetic order, and made weak magnets' moments several times too large. Its competing phases and elements may have used any of our builds. Put on one zero, their energies agreed within 0.13 meV per atom in nine of ten, but about one magnetic run in fifty ended in another state."}, "notes": ["The moments are spins alone, and a site's is that within a sphere whose radius is about 0.4 of its atom's shortest bond.", "The polarisation is averaged over about 0.1 eV."], "caution": "Some of these results are doubtful; see the notes after them.", "values": {"magnetic_order": "ferromagnetic", "kind_of_order_is_decided_in_this_method": false, "net_moment_μB_per_formula_unit": 0.12, "magnetisation_T": 0.038, "site_moments_μB": {"Ru": 0.09}, "spin_polarisation_at_fermi_level_percent": 8, "list_of_orders": [{"order": "weak moments", "energy_meV_per_magnetic_atom": -6.6}, {"order": "parallel spins", "energy_meV_per_magnetic_atom": -5.9}, {"order": "spins opposed in 2/3 of the Ru–Ru pairs at 2.66 Å and 2/3 at 4.19 Å", "energy_meV_per_magnetic_atom": -3.0}, {"order": "no moments", "energy_meV_per_magnetic_atom": 0}]}, "structure": {"cell": {"a": 6.273, "c": 3.231}, "sites": [["Nb", "3f", 0.4123, 0, 0], ["Ru", "3g", 0.755, 0, 0.5], ["B", "1a", 0, 0, 0], ["B", "2d", "1/3", "2/3", 0.5]], "relaxed_in": "r²SCAN", "starting_structure": "a guess, made by putting other elements into another crystal's structure, and relaxing or resizing it with learned potentials"}, "ground_state": {"method": "r²SCAN", "program": "dft", "energy_above_hull_meV_per_atom": 51}, "notes_on_the_results": {"notes": ["By their coarse meshes of k-points, the list's energies can be several meV off.", "Another structure of this formula, one from the Materials Project in space group Pmma, lies 42 meV per atom below the crystal.", "The magnetic order is undecided, since the lowest states are too close to rank with confidence. The values are for one of them. DFT often gives a metal weak moments that the real one lacks, so this one's may not be real.", "No state is clearly lower than this one, of those found from eight collinear starts. The list's distances and energies, per Ru, are from rougher runs with fewer k-points, on the structure relaxed from parallel spins. With the full k-points, and relaxed only where that promised a gain, the best other state (spins opposed in none of the pairs at 2.66 Å and 1/3 at 4.19 Å) lies 0.1 meV per Ru lower. That is so slight that parallel spins are shown by convention."]}}